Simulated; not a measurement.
{"formula": "KCdCo2Cl8", "space_group": "P-1", "property": "orbital make-up of the electronic states", "method": {"name": "r²SCAN+U+rVV10 (U = 2.3 eV on Co), with Löwdin's projections of the states", "program": "our DFT code", "known_error": "In our tests on eleven compounds of Cr to Ni, VASP's U, which acts on other orbitals than our DFT code's, gave the d states 1 to 9 points more of the valence edge, in one made the lowest empty state another band's, and moved the d states' centre up by up to 0.4 eV and the anion's p down by up to 0.6 in the five where those were compared, while another choice of orbitals often changes a share by 10 to 60% of itself."}, "notes": ["Our DFT code projects the states on free atoms' orbitals, made orthogonal by Löwdin's method, and our own script averages over energy, so counts and shares are approximate.", "A shell's centre is the mean energy of the middle 80% of its filled states, over all its element's atoms, and its marks are the means around their 10% and 90% points. Its count includes its share of the bonds, so a formally empty shell has one too.", "In our tests against measurement (in arXiv:1505.05245 and arXiv:2007.11150), r²SCAN put the d states of Zn and Cd 1.6 to 3.2 eV too high.", "Energies are from the valence-band top, and states are counted down to −12 eV, or −17 for K 3p, Cd 4d and Cl 3p. A shell may have gaps between its marks, so its centre is a mean and needn't be a level. Weight in a distant band can pull a mark far out, and the centre too.", "The U lowers the filled states of the shell that it acts on and raises the empty ones, so these figures depend on its size.", "The shares of the highest filled and the lowest empty state are means over any states that are degenerate with them. Those within 0.3 eV can differ, since a flatter band nearby can outweigh that state.", "The rest of the states lies in shells that aren't named, such as most elements' outer s, or in no orbital, as between the atoms. Most metals' empty p shells aren't projected on, so their neighbours' counts and shares take in part of that weight.", "The remaining notes are on the crystal's structure and ground state.", "In our tests on five chlorides and bromides, the gap in r²SCAN with a U was up to 1.5 eV too narrow.", "r²SCAN+U+rVV10 can choose the wrong magnetic order, or give one to a crystal that really has none."], "caution": "The crystal's structure or ground state is in some doubt; see the notes after the results.", "structure": {"cell": {"a": 6.207, "b": 6.309, "c": 9.366, "alpha": 71.87, "beta": 73.12, "gamma": 60.63}, "sites": [["K", "1a", 0, 0, 0], ["Cd", "1h", 0.5, 0.5, 0.5], ["Co", "2i", 0.2485, 0.2411, 0.253], ["Cl", "2i", 0.1151, 0.7858, 0.6764], ["Cl", "2i", 0.2062, 0.5748, 0.319], ["Cl", "2i", 0.3453, 0.2971, 0.0026], ["Cl", "2i", 0.4313, 0.115, 0.6643]], "relaxed_in": "r²SCAN+U+rVV10 (U = 2.3 eV on Co)", "starting_structure": "a calculated one from the Alexandria database"}, "values": {"filled_shells": {"K 3p": {"electrons_per_atom": 6.0, "centre_eV": -12.07, "lower_mark_eV": -12.1, "upper_mark_eV": -12.0}, "Cd 4d": {"electrons_per_atom": 10.0, "centre_eV": -6.99, "lower_mark_eV": -7.2, "upper_mark_eV": -6.4}, "Co 3d": {"electrons_per_atom": 7.1, "centre_eV": -3.46, "lower_mark_eV": -5.2, "upper_mark_eV": -0.6}, "Cl 3p": {"electrons_per_atom": 5.6, "centre_eV": -1.88, "lower_mark_eV": -3.9, "upper_mark_eV": -0.6}}, "shares_within_0.3_eV_of_the_valence_band_top_percent": {"Cl 3p": 63, "Co 3d": 36, "Cd 4d": 1, "the rest": 1}, "shares_within_0.3_eV_of_the_conduction_band_bottom_percent": {"Cl 3p": 58, "Co 3d": 41, "the rest": 1}, "shares_of_the_highest_filled_state_percent": {"Co 3d": 51, "Cl 3p": 48, "Cd 4d": 1, "the rest": 1}, "shares_of_the_lowest_empty_state_percent": {"Cl 3p": 58, "Co 3d": 41, "the rest": 2}}, "ground_state": {"method": "r²SCAN+U+rVV10", "program": "our DFT code", "energy_above_hull_meV_per_atom": 99, "magnetic_order": "antiferromagnetic", "kind_of_order_is_decided_in_this_method": false}, "notes_on_the_results": {"notes": ["The highest energy at which K 3p holds most of the states is −11.99 eV, and the next band begins 4.80 eV above that.", "The remaining notes are on the crystal's structure and ground state.", "The crystal's relaxation began in space group R-3 with 12 atoms in the primitive cell, and didn't keep that symmetry.", "The magnetic order is undecided, since the lowest states are too close to rank with confidence.", "The electrons with a U may settle in several states, and this is the lowest that a search found in this cell."]}, "run_times": {"this_property": ["Our DFT code, r²SCAN+U+rVV10 single point with density of states (24 atoms, 60 k-points, 420-point k-mesh for the density of states, spin-polarised): 6.1 min on 16 vCPUs (Intel Xeon)."]}}